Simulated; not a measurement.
{"formula": "Pt4Ag", "space_group": "I4/mmm", "property": "magnetic ground state among collinear orders", "method": {"name": "r²SCAN", "program": "dft", "known_error": "On metals with no moment on V to Ni or in an f shell in our tests, it told rightly whether a magnet has a net moment or is an antiferromagnet in 4 of 7, gave moments to 7 of 18 that have no magnetic order, and made weak magnets' moments several times too large. Its competing phases and elements may have used any of our builds. Put on one zero, their energies agreed within 0.13 meV per atom in nine of ten, but about one magnetic run in fifty ended in another state."}, "notes": ["The moments are spins alone, and a site's is that within a sphere whose radius is about 0.4 of its atom's shortest bond.", "A label such as Pt1 counts that element's sites, in the structure's order.", "The values with spin–orbit coupling rest on a further run, with no atom moved and the spins started along c. All the others leave it out.", "This is the lowest state found from 19 collinear starts. The list's distances and energies, per Pt, are from rougher runs with fewer k-points, on the structure relaxed from parallel spins."], "caution": "Some of these results are doubtful; see the notes after them.", "structure": {"cell": {"a": 2.774, "c": 20.331}, "sites": [["Pt", "4e", 0, 0, 0.2014], ["Pt", "4e", 0, 0, 0.3958], ["Ag", "2a", 0, 0, 0]], "relaxed_in": "r²SCAN", "starting_structure": "a calculated one from the Alexandria database"}, "values": {"magnetic_order": "ferromagnetic", "kind_of_order_is_decided_in_this_method": false, "net_moment_μB_per_formula_unit": 1.19, "magnetisation_T": 0.18, "site_moments_μB": {"Pt1": 0.39, "Pt2": 0.21}, "spin_polarisation_at_fermi_level_percent": -21, "with_spin_orbit": {"sizes_of_spin_moments_μB": {"Pt": 0.0}, "net_spin_moment_μB_per_formula_unit": 0.0}, "without_it_on_the_same_k_points": {"sizes_of_spin_moments_μB": {"Pt": {"from": 0.14, "to": 0.28}}, "net_spin_moment_μB_per_formula_unit": 0.82}, "list_of_orders": [{"order": "parallel spins", "energy_meV_per_magnetic_atom": 0}, {"order": "spins opposed in all of the Pt2–Pt2 pairs at 4.24 Å (0.3 μB on only half of the Pt)", "energy_meV_per_magnetic_atom": 1.1}, {"order": "no moments", "energy_meV_per_magnetic_atom": 1.6}]}, "ground_state": {"method": "r²SCAN", "program": "dft", "energy_above_hull_meV_per_atom": 39}, "notes_on_the_results": {"notes": ["By their coarse meshes of k-points, the list's energies can be several meV off.", "The polarisation is averaged over about 0.1 eV, and is negative since it favours the minority spin.", "Another structure of this formula, one from the Materials Project in space group R-3m, lies 15 meV per atom below the crystal.", "The magnetic order is undecided, since the lowest states are too close to rank with confidence. One of them has opposed spins and no net moment, and the values are for another. DFT often gives a metal weak moments that the real one lacks, so this one's may not be real.", "Its states at the Fermi level have no value with spin–orbit coupling, since the ground state and the further runs with it and without it don't all have the same net moment, which may or may not be the coupling's doing.", "The moments vanish in a run with spin–orbit coupling, so the magnetic order that is given may exist only without it."]}}